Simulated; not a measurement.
{"series": "dissociative adsorption, as the site's atoms change (reaction: Si₂H₆(g) → Si₂H₅* + H*; crystal: Si₀.₅Ge₀.₅; face: (001)-2×1; cover of the other sites: none; site: the two atoms of one dimer; strain: that of growth on Si)", "what_changes": "the site's atoms", "about": "These values are gathered from the members' own records, and the series may have further members that aren't given here. A pair of members is compared in the methods that have both. The methods disagree on it if two put it in opposite orders, each by more than any stated margin, and it's otherwise too close to tell if one is within that margin. Signs are counted likewise. A percentage is null where the mean size is within the margin. Agreement between methods doesn't show that they're right.", "quantities": [{"quantity": "the barrier from the lowest earlier minimum on the surface to the saddle, in eV", "methods_and_checks": ["Plane-wave PAW DFT on slabs in the DFT code, with no zero-point terms. A learned potential proposed the structures, r²SCAN+rVV10 converged them, and any other method is a single point on those. This sort of step missed our check against measurements. Against 3 measured activation energies of hydrides' and HCl's sticking on Si(001) and Ge(001), with zero-point terms added and the lowest of our mechanisms for each, r²SCAN+rVV10 was off by 0.33 eV on average (98% of their mean size), and too low in each. On the same structures the error was 0.26 eV (77%) in HSE06-D3(BJ), 0.21 eV (62%) in rev-vdW-DF2, 0.19 eV (57%) in RPBE. An apparent activation energy of sticking is only a rough measure of the saddle's energy from the gas. RPBE has no dispersion term, so can put a state that dispersion binds, as it does a large adsorbed molecule, far too high. The methods' agreement is therefore also counted without it."], "members": [{"member": "at the two atoms of one dimer (bare Ge and bare Ge)", "r²SCAN+rVV10": 0.5, "HSE06-D3(BJ)": 0.62, "rev-vdW-DF2": 0.64, "RPBE": 0.6}, {"member": "at the two atoms of one dimer (bare Si and bare Ge)", "r²SCAN+rVV10": 0.27, "HSE06-D3(BJ)": 0.3, "rev-vdW-DF2": 0.33, "RPBE": 0.33}, {"member": "at the two atoms of one dimer (bare Si and bare Si)", "r²SCAN+rVV10": 0.15, "HSE06-D3(BJ)": 0.19, "rev-vdW-DF2": 0.23, "RPBE": 0.29}], "agreement": {"margin": 0.03, "all methods but RPBE": {"on_each_member's_sign": {"agree": 3, "disagree": 0}, "on_each_pair's_order": {"agree": 3, "disagree": 0}}, "all methods": {"on_each_member's_sign": {"agree": 3, "disagree": 0}, "on_each_pair's_order": {"agree": 3, "disagree": 0}}, "HSE06-D3(BJ) against r²SCAN+rVV10": {"on_each_member's_sign": {"agree": 3, "disagree": 0}, "on_each_pair's_order": {"agree": 3, "disagree": 0}, "mean_difference": 0.0633, "mean_absolute_difference_as_percent_of_the_mean_size": 20.7, "mean_absolute_difference_in_changes_between_members_as_percent_of_their_mean_size": 25.7}, "rev-vdW-DF2 against r²SCAN+rVV10": {"on_each_member's_sign": {"agree": 3, "disagree": 0}, "on_each_pair's_order": {"agree": 3, "disagree": 0}, "mean_difference": 0.0933, "mean_absolute_difference_as_percent_of_the_mean_size": 30.4, "mean_absolute_difference_in_changes_between_members_as_percent_of_their_mean_size": 22.9}, "RPBE against r²SCAN+rVV10": {"on_each_member's_sign": {"agree": 3, "disagree": 0}, "on_each_pair's_order": {"agree": 3, "disagree": 0}, "mean_difference": 0.1, "mean_absolute_difference_as_percent_of_the_mean_size": 32.6, "mean_absolute_difference_in_changes_between_members_as_percent_of_their_mean_size": 22.9}}}, {"quantity": "the largest rise on the whole way from the reactants to the products, any desorption included, in eV", "methods_and_checks": ["Plane-wave PAW DFT on slabs in the DFT code, with no zero-point terms. A learned potential proposed the structures, r²SCAN+rVV10 converged them, and any other method is a single point on those. This sort of step missed our check against measurements. Against 3 measured activation energies of hydrides' and HCl's sticking on Si(001) and Ge(001), with zero-point terms added and the lowest of our mechanisms for each, r²SCAN+rVV10 was off by 0.33 eV on average (98% of their mean size), and too low in each. On the same structures the error was 0.26 eV (77%) in HSE06-D3(BJ), 0.21 eV (62%) in rev-vdW-DF2, 0.19 eV (57%) in RPBE. An apparent activation energy of sticking is only a rough measure of the saddle's energy from the gas. RPBE has no dispersion term, so can put a state that dispersion binds, as it does a large adsorbed molecule, far too high. The methods' agreement is therefore also counted without it."], "members": [{"member": "at the two atoms of one dimer (bare Ge and bare Ge)", "r²SCAN+rVV10": 0.5, "HSE06-D3(BJ)": 0.62, "rev-vdW-DF2": 0.64, "RPBE": 0.8}, {"member": "at the two atoms of one dimer (bare Si and bare Ge)", "r²SCAN+rVV10": 0.27, "HSE06-D3(BJ)": 0.3, "rev-vdW-DF2": 0.33, "RPBE": 0.42}, {"member": "at the two atoms of one dimer (bare Si and bare Si)", "r²SCAN+rVV10": 0.15, "HSE06-D3(BJ)": 0.19, "rev-vdW-DF2": 0.23, "RPBE": 0.39}], "agreement": {"margin": 0.03, "all methods but RPBE": {"on_each_member's_sign": {"agree": 3, "disagree": 0}, "on_each_pair's_order": {"agree": 3, "disagree": 0}}, "all methods": {"on_each_member's_sign": {"agree": 3, "disagree": 0}, "on_each_pair's_order": {"agree": 2, "disagree": 0, "too_close_to_tell": 1}}, "HSE06-D3(BJ) against r²SCAN+rVV10": {"on_each_member's_sign": {"agree": 3, "disagree": 0}, "on_each_pair's_order": {"agree": 3, "disagree": 0}, "mean_difference": 0.0633, "mean_absolute_difference_as_percent_of_the_mean_size": 20.7, "mean_absolute_difference_in_changes_between_members_as_percent_of_their_mean_size": 25.7}, "rev-vdW-DF2 against r²SCAN+rVV10": {"on_each_member's_sign": {"agree": 3, "disagree": 0}, "on_each_pair's_order": {"agree": 3, "disagree": 0}, "mean_difference": 0.0933, "mean_absolute_difference_as_percent_of_the_mean_size": 30.4, "mean_absolute_difference_in_changes_between_members_as_percent_of_their_mean_size": 22.9}, "RPBE against r²SCAN+rVV10": {"on_each_member's_sign": {"agree": 3, "disagree": 0}, "on_each_pair's_order": {"agree": 2, "disagree": 0, "too_close_to_tell": 1}, "mean_difference": 0.23, "mean_absolute_difference_as_percent_of_the_mean_size": 75.0, "mean_absolute_difference_in_changes_between_members_as_percent_of_their_mean_size": 42.9}}}, {"quantity": "the saddle's energy from the gas, in eV", "methods_and_checks": ["Plane-wave PAW DFT on slabs in the DFT code, with no zero-point terms. A learned potential proposed the structures, r²SCAN+rVV10 converged them, and any other method is a single point on those. This sort of step missed our check against measurements. Against 3 measured activation energies of hydrides' and HCl's sticking on Si(001) and Ge(001), with zero-point terms added and the lowest of our mechanisms for each, r²SCAN+rVV10 was off by 0.33 eV on average (98% of their mean size), and too low in each. On the same structures the error was 0.26 eV (77%) in HSE06-D3(BJ), 0.21 eV (62%) in rev-vdW-DF2, 0.19 eV (57%) in RPBE. An apparent activation energy of sticking is only a rough measure of the saddle's energy from the gas. RPBE has no dispersion term, so can put a state that dispersion binds, as it does a large adsorbed molecule, far too high. The methods' agreement is therefore also counted without it."], "members": [{"member": "at the two atoms of one dimer (bare Ge and bare Ge)", "r²SCAN+rVV10": -0.14, "HSE06-D3(BJ)": -0.21, "rev-vdW-DF2": 0.09, "RPBE": 0.8}, {"member": "at the two atoms of one dimer (bare Si and bare Ge)", "r²SCAN+rVV10": -0.34, "HSE06-D3(BJ)": -0.49, "rev-vdW-DF2": -0.23, "RPBE": 0.42}, {"member": "at the two atoms of one dimer (bare Si and bare Si)", "r²SCAN+rVV10": -0.46, "HSE06-D3(BJ)": -0.58, "rev-vdW-DF2": -0.29, "RPBE": 0.39}], "agreement": {"margin": 0.03, "all methods but RPBE": {"on_each_member's_sign": {"agree": 2, "disagree": 1}, "on_each_pair's_order": {"agree": 3, "disagree": 0}}, "all methods": {"on_each_member's_sign": {"agree": 0, "disagree": 3}, "on_each_pair's_order": {"agree": 2, "disagree": 0, "too_close_to_tell": 1}}, "HSE06-D3(BJ) against r²SCAN+rVV10": {"on_each_member's_sign": {"agree": 3, "disagree": 0}, "on_each_pair's_order": {"agree": 3, "disagree": 0}, "mean_difference": -0.113, "mean_absolute_difference_as_percent_of_the_mean_size": 36.2, "mean_absolute_difference_in_changes_between_members_as_percent_of_their_mean_size": 25.0}, "rev-vdW-DF2 against r²SCAN+rVV10": {"on_each_member's_sign": {"agree": 2, "disagree": 1}, "on_each_pair's_order": {"agree": 3, "disagree": 0}, "mean_difference": 0.17, "mean_absolute_difference_as_percent_of_the_mean_size": 54.3, "mean_absolute_difference_in_changes_between_members_as_percent_of_their_mean_size": 37.5}, "RPBE against r²SCAN+rVV10": {"on_each_member's_sign": {"agree": 0, "disagree": 3}, "on_each_pair's_order": {"agree": 2, "disagree": 0, "too_close_to_tell": 1}, "mean_difference": 0.85, "mean_absolute_difference_as_percent_of_the_mean_size": 271.3, "mean_absolute_difference_in_changes_between_members_as_percent_of_their_mean_size": 56.3}}}, {"quantity": "the adsorption energy, in eV", "methods_and_checks": ["Plane-wave PAW DFT on slabs in the DFT code, with no zero-point terms. A learned potential proposed the structures, r²SCAN+rVV10 converged them, and any other method is a single point on those. This sort of step missed our check against measurements. Against 3 measured activation energies of hydrides' and HCl's sticking on Si(001) and Ge(001), with zero-point terms added and the lowest of our mechanisms for each, r²SCAN+rVV10 was off by 0.33 eV on average (98% of their mean size), and too low in each. On the same structures the error was 0.26 eV (77%) in HSE06-D3(BJ), 0.21 eV (62%) in rev-vdW-DF2, 0.19 eV (57%) in RPBE. An apparent activation energy of sticking is only a rough measure of the saddle's energy from the gas. RPBE has no dispersion term, so can put a state that dispersion binds, as it does a large adsorbed molecule, far too high. The methods' agreement is therefore also counted without it."], "members": [{"member": "at the two atoms of one dimer (bare Ge and bare Ge)", "r²SCAN+rVV10": -0.64, "HSE06-D3(BJ)": -0.83, "rev-vdW-DF2": -0.56, "RPBE": 0.19}, {"member": "at the two atoms of one dimer (bare Si and bare Ge)", "r²SCAN+rVV10": -0.61, "HSE06-D3(BJ)": -0.79, "rev-vdW-DF2": -0.56, "RPBE": 0.09}, {"member": "at the two atoms of one dimer (bare Si and bare Si)", "r²SCAN+rVV10": -0.6, "HSE06-D3(BJ)": -0.77, "rev-vdW-DF2": -0.51, "RPBE": 0.1}], "agreement": {"margin": 0.03, "all methods but RPBE": {"on_each_member's_sign": {"agree": 3, "disagree": 0}, "on_each_pair's_order": {"agree": 1, "disagree": 0, "too_close_to_tell": 2}}, "all methods": {"on_each_member's_sign": {"agree": 0, "disagree": 3}, "on_each_pair's_order": {"agree": 0, "disagree": 2, "too_close_to_tell": 1}}, "HSE06-D3(BJ) against r²SCAN+rVV10": {"on_each_member's_sign": {"agree": 3, "disagree": 0}, "on_each_pair's_order": {"agree": 1, "disagree": 0, "too_close_to_tell": 2}, "mean_difference": -0.18, "mean_absolute_difference_as_percent_of_the_mean_size": 29.2, "mean_absolute_difference_in_changes_between_members_as_percent_of_their_mean_size": null}, "rev-vdW-DF2 against r²SCAN+rVV10": {"on_each_member's_sign": {"agree": 3, "disagree": 0}, "on_each_pair's_order": {"agree": 1, "disagree": 0, "too_close_to_tell": 2}, "mean_difference": 0.0733, "mean_absolute_difference_as_percent_of_the_mean_size": 11.9, "mean_absolute_difference_in_changes_between_members_as_percent_of_their_mean_size": null}, "RPBE against r²SCAN+rVV10": {"on_each_member's_sign": {"agree": 0, "disagree": 3}, "on_each_pair's_order": {"agree": 0, "disagree": 1, "too_close_to_tell": 2}, "mean_difference": 0.743, "mean_absolute_difference_as_percent_of_the_mean_size": 120.5, "mean_absolute_difference_in_changes_between_members_as_percent_of_their_mean_size": null}}}, {"quantity": "the reaction energy, in eV", "methods_and_checks": ["Plane-wave PAW DFT on slabs in the DFT code, with no zero-point terms. A learned potential proposed the structures, r²SCAN+rVV10 converged them, and any other method is a single point on those. This sort of step missed our check against measurements. Against 3 measured activation energies of hydrides' and HCl's sticking on Si(001) and Ge(001), with zero-point terms added and the lowest of our mechanisms for each, r²SCAN+rVV10 was off by 0.33 eV on average (98% of their mean size), and too low in each. On the same structures the error was 0.26 eV (77%) in HSE06-D3(BJ), 0.21 eV (62%) in rev-vdW-DF2, 0.19 eV (57%) in RPBE. An apparent activation energy of sticking is only a rough measure of the saddle's energy from the gas. RPBE has no dispersion term, so can put a state that dispersion binds, as it does a large adsorbed molecule, far too high. The methods' agreement is therefore also counted without it."], "members": [{"member": "at the two atoms of one dimer (bare Ge and bare Ge)", "r²SCAN+rVV10": -1.89, "HSE06-D3(BJ)": -2.06, "rev-vdW-DF2": -1.5, "RPBE": -0.74}, {"member": "at the two atoms of one dimer (bare Si and bare Ge)", "r²SCAN+rVV10": -2.16, "HSE06-D3(BJ)": -2.33, "rev-vdW-DF2": -1.81, "RPBE": -1.09}, {"member": "at the two atoms of one dimer (bare Si and bare Si)", "r²SCAN+rVV10": -2.55, "HSE06-D3(BJ)": -2.69, "rev-vdW-DF2": -2.23, "RPBE": -1.5}], "agreement": {"margin": 0.03, "all methods but RPBE": {"on_each_member's_sign": {"agree": 3, "disagree": 0}, "on_each_pair's_order": {"agree": 3, "disagree": 0}}, "all methods": {"on_each_member's_sign": {"agree": 3, "disagree": 0}, "on_each_pair's_order": {"agree": 3, "disagree": 0}}, "HSE06-D3(BJ) against r²SCAN+rVV10": {"on_each_member's_sign": {"agree": 3, "disagree": 0}, "on_each_pair's_order": {"agree": 3, "disagree": 0}, "mean_difference": -0.16, "mean_absolute_difference_as_percent_of_the_mean_size": 7.3, "mean_absolute_difference_in_changes_between_members_as_percent_of_their_mean_size": 4.5}, "rev-vdW-DF2 against r²SCAN+rVV10": {"on_each_member's_sign": {"agree": 3, "disagree": 0}, "on_each_pair's_order": {"agree": 3, "disagree": 0}, "mean_difference": 0.353, "mean_absolute_difference_as_percent_of_the_mean_size": 16.1, "mean_absolute_difference_in_changes_between_members_as_percent_of_their_mean_size": 10.6}, "RPBE against r²SCAN+rVV10": {"on_each_member's_sign": {"agree": 3, "disagree": 0}, "on_each_pair's_order": {"agree": 3, "disagree": 0}, "mean_difference": 1.09, "mean_absolute_difference_as_percent_of_the_mean_size": 49.5, "mean_absolute_difference_in_changes_between_members_as_percent_of_their_mean_size": 15.2}}}]}